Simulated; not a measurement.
{"formula": "Fe3W(PO4)6", "space_group": "R3", "property": "orbital make-up of the electronic states", "method": {"name": "r²SCAN+U (U = 2.5 eV on Fe and 3 eV on W), with Löwdin's projections of the states", "program": "our DFT code", "known_error": "In our tests on eleven compounds of Cr to Ni, VASP's U, which acts on other orbitals than our DFT code's, gave the d states 1 to 9 points more of the valence edge, in one made the lowest empty state another band's, and moved the d states' centre up by up to 0.4 eV and the anion's p down by up to 0.6 in the five where those were compared, while another choice of orbitals often changes a share by 10 to 60% of itself."}, "notes": ["Our DFT code projects the states on free atoms' orbitals, made orthogonal by Löwdin's method, and our own script averages over energy, so counts and shares are approximate.", "A shell's centre is the mean energy of the middle 80% of its filled states, over all its element's atoms, and its marks are the means around their 10% and 90% points. Its count includes its share of the bonds, so a formally empty shell has one too.", "What a shell has below the lowest energy that is counted, as in the 2s bands of N, O and F, is left out, so its count can be short.", "Energies are from the Fermi level, and states are counted down to −12 eV. A shell may have gaps between its marks, so its centre is a mean and needn't be a level. Weight in a distant band can pull a mark far out, and the centre too.", "The U lowers the filled states of the shell that it acts on and raises the empty ones, so these figures depend on its size.", "Densities of states are of both spins, and are converged to about 5%, except beside narrow peaks and in dips. Those at the Fermi level are averaged over about 0.1 eV, so beside a steep edge they take in its tail.", "The rest of the states lies in shells that aren't named, such as most elements' outer s, or in no orbital, as between the atoms. Most metals' empty p shells aren't projected on, so their neighbours' counts and shares take in part of that weight.", "These states are calculated without spin–orbit coupling, which would split W 5d.", "The remaining notes are on the crystal's structure and ground state.", "r²SCAN+U can choose the wrong magnetic order, or give one to a crystal that really has none."], "caution": "The crystal's structure or ground state is in some doubt; see the notes after the results.", "values": {"filled_shells": {"Fe 3d": {"electrons_per_atom": 5.6, "centre_eV": -5.68, "lower_mark_eV": -7.7, "upper_mark_eV": -1.8}, "W 5d": {"electrons_per_atom": 3.0, "centre_eV": -5.58, "lower_mark_eV": -9.4, "upper_mark_eV": -2.2}, "P 3p": {"electrons_per_atom": 1.0, "centre_eV": -5.09, "lower_mark_eV": -7.5, "upper_mark_eV": -2.2}, "O 2p": {"electrons_per_atom": 5.0, "centre_eV": -3.03, "lower_mark_eV": -7.0, "upper_mark_eV": -0.7}}, "states_at_the_fermi_level_per_eV_per_atom": 0.18, "mean_states_per_eV_per_atom_in_ranges_from_the_fermi_level": {"−1.5 to 0 eV": 0.69, "−0.3 to 0 eV": 0.21, "0 to 0.3 eV": 0.17, "0 to 1.5 eV": 0.06}, "shares_at_the_fermi_level_percent": {"O 2p": 95, "Fe 3d": 3, "the rest": 1}, "states_at_the_fermi_level_per_eV_per_atom_of_its_element": {"Fe 3d": 0.052, "W 5d": 0.01, "P 3p": 0.005, "O 2p": 0.24}}, "structure": {"cell": {"a": 8.485, "c": 21.909}, "sites": [["Fe", "3a", 0, 0, 0], ["Fe", "3a", 0, 0, 0.2186], ["Fe", "3a", 0, 0, 0.5057], ["W", "3a", 0, 0, 0.7196], ["P", "9b", 0.0031, 0.2845, 0.1115], ["P", "9b", -0.0013, 0.7152, 0.6084], ["O", "9b", -0.0077, 0.1788, 0.7686], ["O", "9b", 0.0681, 0.8525, 0.5562], ["O", "9b", 0.0058, 0.1916, 0.0529], ["O", "9b", 0.0862, 0.8605, 0.2674], ["O", "9b", 0.1864, 0.4537, 0.1202], ["O", "9b", 0.1513, 0.6656, 0.335], ["O", "9b", 0.1793, 0.4507, 0.8317], ["O", "9b", 0.1333, 0.6487, 0.6157]], "relaxed_in": "r²SCAN+U (U = 2.5 eV on Fe and 3 eV on W)", "starting_structure": "a calculated one from the Materials Project"}, "ground_state": {"method": "r²SCAN+U", "program": "our DFT code", "energy_above_hull_meV_per_atom": 83, "magnetic_order": "ferrimagnetic"}, "notes_on_the_results": {"notes": ["Within 1.5 eV of the Fermi level the density of states, per eV and atom and averaged over about 0.1 eV, is highest (0.95) at −0.75 eV. Within 1.5 eV of the Fermi level it is lowest (0.000) at the upper end of that range.", "The remaining notes are on the crystal's structure and ground state.", "The Fe ions lie on a symmetry axis and, by a rough count from the net moment, may have their d level partly filled, and no run started from a Jahn–Teller distortion that alternates from ion to ion. So r²SCAN+U could have missed a gap that needs such a distortion, or an order of the orbitals or charges.", "The electrons with a U may settle in several states, and this is the lowest that a search found in this cell.", "The ground state's Fermi level lies about 0.4 eV below a gap of about 2.2 eV, with 3 holes between them for every 34 atoms.", "The crystal comes out as a metal with its U, which suits insulators: a U favours moments, and an order of charges or orbitals that would open a gap can be missed."]}, "run_times": {"this_property": ["Our DFT code, r²SCAN+U single point with density of states (34 atoms, 5×5×5 k-mesh, 10×10×10 k-mesh for the density of states, spin-polarised): 10 min on 16 vCPUs (AMD EPYC)."]}}